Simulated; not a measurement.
{"formula": "NpP2ClO8", "space_group": "C2/m", "property": "relaxed structure and formation energy", "method": {"name": "r²SCAN", "program": "dft", "known_error": "On compounds of Pa to Cm in our tests, with or without rVV10, it missed over 50 measured formation enthalpies by 0.07 to 0.08 eV per atom and 147 volumes by 2.2% on average."}, "notes": ["The values with spin–orbit coupling rest on a further run, with no atom moved and the spins started along c. All the others leave it out. With Pa to Cm we haven't tested the coupling's effect on the formation energy against measurement, and it can differ much between functionals and between programs.", "The hull is built from a list of measured and predicted phases of these elements, in the same method. Most of those were relaxed by a learned potential and then loosely by DFT, which in a few left the potential's cell as it was.", "In our tests the cohesive energies of Th to Cm missed by up to 1 eV per atom.", "A label such as O1 counts that element's sites, in the structure's order.", "Our list of phases has no other structure of this formula, so none was compared.", "A partly filled 5f shell has several states in r²SCAN, and a calculation can end in one that is up to 0.1 eV per atom above the lowest, with another gap and another ranking of the magnetic orders.", "The moments on neptunium are the spins alone, without the orbital moment, which opposes the spin and is usually as large or larger. The real moments on neptunium, and their order, may be quite different, or they may vanish.", "Neptunium has no stable isotope, so this crystal is radioactive.", "Its gap is called direct or indirect in the zone of the magnetic cell, which is twice as large as the crystal's primitive cell and folds its bands. r²SCAN puts the filled 5f levels of neptunium too high and the empty ones too low, so the real gap may be much wider than r²SCAN's, as it was by 1.5 to 2 eV in our tests of three dioxides.", "r²SCAN can choose the wrong magnetic order, or give one to a crystal that really has none."], "caution": "Some of these results are doubtful; see the notes after them.", "structure": {"cell": {"a": 9.463, "b": 5.674, "c": 7.773, "beta": 105.93}, "sites": [["Np", "2a", 0, 0, 0], ["P", "4i", 0.2926, 0, 0.7771], ["Cl", "2c", 0, 0, 0.5], ["O", "4i", 0.1832, 0, 0.8951], ["O", "4i", 0.2128, 0, 0.5787], ["O", "8j", 0.109, 0.2805, 0.1742]], "relaxed_in": "r²SCAN", "before_relaxation": {"source": "a calculated one from the Alexandria database", "space_group": "C2/m", "cell": {"a": 9.574, "b": 5.654, "c": 7.981, "beta": 106.48}, "sites": [["Np", "2a", 0, 0, 0], ["P", "4i", 0.2891, 0, 0.7788], ["Cl", "2c", 0, 0, 0.5], ["O", "4i", 0.1791, 0, 0.8904], ["O", "4i", 0.2123, 0, 0.582], ["O", "8j", 0.1116, 0.2783, 0.171]]}}, "values": {"formation_energy_eV_per_atom": -2.247, "energy_above_hull_meV_per_atom": 106, "cohesive_energy_eV_per_atom": 5.18, "band_gap_eV": 0.82, "gap_is_direct": false, "least_direct_gap_eV": 0.86, "density_g_per_cm3": 3.83, "volume_Å3_per_atom": 16.72, "magnetic_order": "antiferromagnetic", "kind_of_order_is_decided_in_this_method": true, "net_moment_μB_per_formula_unit": 0.0, "formation_energy_with_spin_orbit_eV_per_atom": -2.261, "band_gap_with_spin_orbit_eV": 0.73, "dimensions_of_bonding": 3, "is_polar": false, "nearest_neighbours_Å": {"P–O": 1.52, "Cl–O": 1.94, "Np–O": 2.11}, "neighbours": {"Np": "6 O (2 at 2.11 and 4 at 2.16 Å) [NpO₆ octahedron, angles 85 to 95°]", "P": "4 O (1 at 1.52, 2 at 1.54 and 1 at 1.56 Å)", "Cl": "2 O at 1.94 Å (180° apart)", "O1": "1 P at 1.56 Å and 1 Np at 2.11 Å", "O2": "1 P at 1.52 Å and 1 Cl at 1.94 Å (P–O–Cl 120°)", "O3": "1 P at 1.54 Å and 1 Np at 2.16 Å"}, "lowest_mixture_of_other_formulas": [{"formula": "NpP2O7", "space_group": "P2_1/c", "share_of_atoms": 0.833, "formation_energy_eV_per_atom": -2.81, "structure_is_by_analogy": true}, {"formula": "Cl2", "space_group": "Cmce", "share_of_atoms": 0.083, "formation_energy_eV_per_atom": -0.108, "structure_is_from": "the Materials Project"}, {"formula": "O2", "space_group": "C2/m", "share_of_atoms": 0.083, "formation_energy_eV_per_atom": -0.028, "structure_is_from": "the Materials Project"}], "energy_above_that_mixture_meV_per_atom": 106}, "notes_on_the_results": {"notes": ["DFT reaches this structure both by itself and after a learned potential has taken the relaxation's first steps. No distortion of lower symmetry was looked for, except any that an order of spins or orbitals brings, so the crystal may be unstable against one.", "Through its 6 O, Np shares corners with 6 P. Through its 4 O, P shares corners with 3 Np. That count leaves out Cl.", "The formation energy is relative to α-Np, black P (measured enthalpies usually start from red P or else from white P, which lies higher), Cl₂ molecules and O₂ molecules.", "Relaxing the crystal in its magnetic order failed or led to another order, so its structure is not its own minimum."]}, "run_times": {"relaxation_and_ground_state": ["The learned potential PET-OMat, first guess at the structure, which DFT may not use (12 atoms): 10 s on 4 vCPUs (AMD EPYC).", "r²SCAN single point, 6 runs (12 atoms): from 21 s (100 k-points, light settings) to 3.0 min (48 k-points, spin-polarised) on 4 vCPUs, summing to 6.7 min.", "r²SCAN single point, 20 runs (spin-polarised): from 14 s (12 atoms, 120 k-points, light settings) to 10 min (24 atoms, 96 k-points) on 16 vCPUs, summing to 28 min.", "r²SCAN relaxation, 4 runs (spin-polarised): from 47 s (12 atoms, 98 k-points, 10 steps) to 17 min (24 atoms, 96 k-points, 12 steps) on 16 vCPUs, summing to 20 min.", "r²SCAN relaxation, 2 runs (24 atoms, spin-polarised): 17 min (96 k-points, 12 steps) and 19 min (48 k-points, 24 steps) on 32 vCPUs (Intel Xeon).", "r²SCAN relaxation, with its SCF unconverged (24 atoms, 48 k-points, spin-polarised): 87 s on 16 vCPUs (AMD EPYC).", "r²SCAN single point with band energies, 3 runs (24 atoms, spin-polarised): from 1.7 min (36 k-points, bands at 13 k-points) to 8.0 min (96 k-points, bands at 47 k-points) on 16 vCPUs, summing to 15 min.", "r²SCAN+SOC single point with band energies (24 atoms, 36 k-points, bands at 13 k-points): 21 min on 16 vCPUs (Intel Xeon).", "Together these used 42 vCPU-hours."]}}